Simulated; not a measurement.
{"what": "Modifying a surface, as before an etch: added I, on bare CoSi₂(111), ending in a Si–Co–Si trilayer", "coverage": "1 I atom in the cell, which is 0.9 per nm², or 1/9 for each (1×1) cell of the unreconstructed face", "series": "The coverage changes, through 1, 4, 9 and 14 in the cell.", "method": "Plane-wave PAW DFT in our DFT code, with a smooth cutoff centred on 570 eV, a shifted 3×3 mesh, a dipole correction, and Gaussian smearing of 0.2 eV, extrapolated to zero. Slabs and gases were relaxed in r²SCAN+rVV10. RPBE and rev-vdW-DF2 are single points on the r²SCAN+rVV10 structures and lattice, and of those only rev-vdW-DF2 has dispersion. The cell keeps the untreated lattice, so a modified layer can be strained. Energies have no zero-point, thermal or spin–orbit terms, and none is a barrier. Each slab's energy had a search for lower electronic states, spin-polarised ones included. Each gas is the lowest of a few shapes, in each functional's own lowest spin, which needn't be the measured ground state.", "starting_surface": "Co₂₇Si₅₄, over 109.8 Å². The slab was cut from the bulk crystal, with 3 Si–Co–Si trilayers. The lowest is held at the bulk's places.", "search": "Basin hopping with short anneals, on the learned potentials PET-MAD-XS and PET-MAD-S (1.6), which have no spin, tried 6,844 structures, with the added atoms on the surface, in its bonds and beneath it. The lowest structures with other added elements were also tried here, first on a learned potential. The surface's own atoms could move, but none was added or lost. A structure didn't count if a molecule had come off, if two like added atoms had bonded, if one lay among the held atoms, or if it stood over 6 Å above the starting top. DFT calculated 2 of them and relaxed 1, with PET-MAD-S choosing the optimiser's steps. DFT ranked them without spin, apart from the few that had a search for lower states. The lowest in this cell needn't be the real surface's form, nor one that it can reach.", "known_errors": "This surface's values haven't been checked against measurements. On elemental metals, r²SCAN+rVV10 overbound 14 measured adatoms by a mean 12% of their bonds (0.41 eV), and RPBE erred by 5%. Against nine measured enthalpies of reactions among main-group gases, the bare electronic energies were off by a mean 2% (0.16 eV) in r²SCAN+rVV10, 8% in RPBE, 5% in rev-vdW-DF2 and 2% in HSE06. Against four of tungsten's fluorides, which also lack spin–orbit coupling, r²SCAN+rVV10 overbound by a mean 7% (0.9 eV). Removal energies haven't been checked against measurements, and aren't etch rates. They can jump by several eV between coverages, with how well the hole heals. Of about 1,600 whose remaining atoms another calculation also reached, a fifth were over 10% lower with the rest in its lowest known form. RPBE's removal energies can be far below the others'. In one test each on Si, TiN and HfO₂, relaxing the slabs in RPBE at its own volume raised them by 1, 5 and 19% (up to 0.65 eV), which closed under a fifth of that difference. A second search, twice as hard and from another seed, ended over 0.05 eV a cell above or below the first in 3 of 78 plain overlayers, and in 33 of 76 rebuilt layers. Those 33 differed by a median 3% of the mean reaction energy (0.04 eV), and four by over 10%. On the same structures and one k-point, VASP differed from our DFT code by a mean 0.7% in both 173 reaction energies (0.01 eV) and 100 removal energies (0.03 eV). ", "lowest_structure_in_r²SCAN+rVV10": "The added atoms lie on the surface, and break none of its back bonds.", "reaction_energies_eV (negative is downhill)": [{"reaction": "1/2 I₂(g) → I(surface)", "mean_from_the_starting_surface": {"r²SCAN+rVV10": -1.66, "RPBE": -1.01, "rev-vdW-DF2": -1.45}, "methods_on_its_sign": "they agree"}, {"reaction": "I(g) → I(surface)", "mean_from_the_starting_surface": {"r²SCAN+rVV10": -2.71, "RPBE": -2.01, "rev-vdW-DF2": -2.57}, "methods_on_its_sign": "they agree"}, {"reaction": "HI(g) → I(surface) + 1/2 H₂(g)", "mean_from_the_starting_surface": {"r²SCAN+rVV10": -1.62, "RPBE": -0.98, "rev-vdW-DF2": -1.44}, "methods_on_its_sign": "they agree"}], "taking_off_an_atom": {"about": "The energy to take one atom of the surface into the gas, alone or with ligands from within 5 Å. PET-MAD-S ranked up to 12 unlike atoms that have enough within that reach, mostly with only their own and the nearest others, and DFT relaxed what the easiest of those left behind. That had no further search, so each value is an upper bound on its reaction's energy in this cell. A lone atom was taken from a modified site. Bonds and moves are net changes, since a like atom can drop into the hole. Only these products were tried.", "from_this_surface": [{"leaves_as": "Co(g)", "its_unpaired_electrons_in_r²SCAN+rVV10": 3, "energy_eV": {"r²SCAN+rVV10": 6.07, "RPBE": 5.43, "rev-vdW-DF2": 6.33}, "methods_on_the_sign": "they agree", "bonds_cut": {"Co–Si": 7, "Co–I": 1}, "net_bonds_gained_by_the_rest": {"Si–I": 2}, "atoms_tried": 1, "largest_move_of_the_rest_Å": 0.64}], "from_the_starting_surface": [{"leaves_as": "Co(g)", "its_unpaired_electrons_in_r²SCAN+rVV10": 3, "energy_eV": {"r²SCAN+rVV10": 6.18, "RPBE": 5.77, "rev-vdW-DF2": 6.63}, "methods_on_the_sign": "they agree", "bonds_cut": {"Co–Si": 7}, "atoms_tried": 1, "largest_move_of_the_rest_Å": 0.15}]}, "the_modified_layer": {"about": "All in r²SCAN+rVV10, as means over each group. For the surface's own atoms, two numbers are the values before and after the modification. Bonds are judged by distance. A back bond joins two of the starting surface's atoms, other than H and terminal groups, and counts as broken once it's 25% longer or another atom has gone into it. ICOHP (more negative for a stronger covalent bond, and not a bond energy) and the bond order ICOBI come from our DFT code's own, still provisional projection, and compare only between bonds of the same elements. Bader's charges are left out where their basins are in doubt. Löwdin's depend on the projection, and show only trends.", "added_atoms": [{"atoms": "1 I, bonded to 1 Co and 1 Si", "height_over_those_Å": 2.32, "Bader_charge_e": -0.29, "Löwdin_charge_e": 0.07, "I–Co": {"length_Å": 2.644, "ICOHP_eV": -1.14, "ICOBI": 0.25}, "I–Si": {"length_Å": 2.638, "ICOHP_eV": -3.49, "ICOBI": 0.59}}], "lowest_and_highest_added_atom_over_the_starting_top_Å": [2.04, 2.04], "mean_distance_to_the_nearest_like_added_atom_Å": {"I": 11.26}, "the_surface's_atoms": [{"atoms": "1 Co, bonded to 1 I of the added atoms", "rise_Å": 0.13, "Bader_charge_e": [-1.03, -0.81], "change_of_Löwdin_charge_e": 0.0, "back_bonds_an_atom": {"before": 7.0, "kept": 7.0}, "kept_back_bonds": {"to": "Si", "length_Å": [2.287, 2.329], "ICOHP_eV": [-2.06, -1.84], "ICOBI": [0.352, 0.31]}}, {"atoms": "1 Si, bonded to 1 I of the added atoms", "rise_Å": -0.03, "Bader_charge_e": [0.41, 0.59], "change_of_Löwdin_charge_e": 0.07, "back_bonds_an_atom": {"before": 3.0, "kept": 3.0}, "kept_back_bonds": {"to": "Co", "length_Å": [2.264, 2.261], "ICOHP_eV": [-2.43, -2.28], "ICOBI": [0.438, 0.394]}}], "broken_back_bonds_in_the_cell": 0}, "levels_eV": {"work_function_before_and_after": {"r²SCAN+rVV10": [5.33, 5.09], "RPBE": [5.05, 4.83], "rev-vdW-DF2": [5.3, 5.09]}, "its_change": {"r²SCAN+rVV10": -0.24, "RPBE": -0.22, "rev-vdW-DF2": -0.21}}, "other_structures": {"others_that_r²SCAN+rVV10_relaxed_to_within_0.01_to_0.2_eV_a_cell": 0}, "structure": {"about": "Relaxed in r²SCAN+rVV10, in Cartesian Å, and without its 36 deepest atoms.", "cell": [[11.259, 0.0, 0.0], [-5.629, 9.75, 0.0], [0.0, 0.0, 27.0]], "added": ["I 2.42 9.43 11.63"], "others": ["Si -1.86 5.41 9.60", "Si 3.75 2.17 9.60", "Si 5.65 5.41 9.59", "Si -3.74 8.65 9.59", "Si 1.89 5.41 9.57", "Si 0.02 2.16 9.57", "Si -0.07 8.62 9.56", "Si 7.51 2.25 9.56", "Si 3.83 8.62 9.55", "Co 7.49 0.01 9.07", "Co 3.76 0.00 8.94", "Co 5.63 3.24 8.94", "Co 1.89 3.24 8.93", "Co 0.01 6.49 8.93", "Co -1.86 3.24 8.93", "Co -3.73 6.49 8.92", "Co 3.78 6.49 8.89", "Co -5.61 9.73 8.89", "Si 1.89 7.59 8.16", "Si 9.38 1.07 8.16", "Si 5.65 1.07 8.16", "Si 0.01 4.33 8.13", "Si 1.89 1.08 8.13", "Si 3.76 4.32 8.13", "Si 7.52 4.34 8.12", "Si -1.88 7.57 8.12", "Si 5.68 7.55 8.12", "Si 1.88 9.75 6.70", "Si -1.87 9.75 6.64", "Si 5.64 3.24 6.64", "Si 1.88 3.25 6.63", "Si 0.00 6.50 6.63", "Si -1.87 3.25 6.63", "Si -3.74 6.49 6.62", "Si 3.76 6.49 6.61", "Si -5.62 9.75 6.61", "Co 1.88 7.60 5.87", "Co 9.37 1.07 5.87", "Co 5.65 1.07 5.86", "Co 0.00 4.33 5.84", "Co -1.87 7.58 5.83", "Co 7.51 4.33 5.83", "Co 1.89 1.09 5.83", "Co 3.76 4.32 5.83", "Co 5.63 7.58 5.83"]}, "run_times": ["r²SCAN+rVV10 relaxation of the starting surface in our DFT code, with other functionals' single points (81 atoms): 1,165 s on 16 vCPUs (AMD EPYC).", "r²SCAN+rVV10 relaxations of a gas in our DFT code, with other functionals' single points, 5 runs (1 to 2 atoms): 29 to 745 s each on 8 vCPUs (AMD EPYC).", "relaxations with the treatment undone, on the learned potential PET-MAD-S (1.6): 14 s on 32 vCPUs (Intel Xeon 6975P-C).", "r²SCAN+rVV10 relaxations of the surfaces that products leave behind, in our DFT code, with other functionals' single points, 2 runs (80 to 81 atoms): 581 to 651 s each on 32 vCPUs (AMD EPYC, Intel Xeon).", "basin hopping on the learned potentials PET-MAD-XS and PET-MAD-S (1.6), 2 runs (82 atoms): 720 to 961 s each on 16 vCPUs (AMD EPYC, Intel Xeon).", "r²SCAN+rVV10 relaxations of a coverage's candidates in our DFT code, with other functionals' single points (82 atoms): 1,117 s on 32 vCPUs (AMD EPYC).", "relaxations with a learned potential, and not DFT (82 atoms): 1 s on one shared H100."]}